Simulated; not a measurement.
{"formula": "Ba3CaSb2", "space_group": "Immm", "property": "relaxed structure and formation energy", "method": {"name": "r²SCAN+rVV10", "program": "dft"}, "notes": ["A learned potential took the relaxation's first steps, and DFT finished it. No distortion of lower symmetry was looked for, except any that an order of spins or orbitals brings, so the crystal may be unstable against one.", "The values with spin–orbit coupling rest on a further run, with no atom moved. All the others leave it out.", "The hull is built from a list of measured and predicted phases of these elements, in the same method. Most of those were relaxed by a learned potential and then loosely by DFT, which in a few left the potential's cell as it was.", "The states at the Fermi level are averaged over about 0.1 eV.", "A label such as Ba1 counts that element's sites, in the structure's order.", "The formation energy is relative to bcc Ba, fcc Ca and rhombohedral Sb.", "Our list of phases has no other structure of this formula, so none was compared."], "values": {"formation_energy_eV_per_atom": -1.086, "energy_above_hull_meV_per_atom": 53, "cohesive_energy_eV_per_atom": 3.5, "band_gap_eV": 0.0, "states_at_fermi_level_per_eV_per_atom": 0.37, "unenhanced_sommerfeld_coefficient_mJ_per_K2_per_mol_of_atoms": 0.87, "density_g_per_cm3": 4.78, "volume_Å3_per_atom": 40.26, "magnetic_order": "none", "formation_energy_with_spin_orbit_eV_per_atom": -1.087, "band_gap_with_spin_orbit_eV": 0.0, "states_at_fermi_level_with_spin_orbit_per_eV_per_atom": 0.36, "dimensions_of_bonding": 3, "is_polar": false, "nearest_neighbours_Å": {"Ca–Sb": 3.48, "Ba–Sb": 3.52}, "neighbours": {"Ba1": "4 Sb at 3.53 Å, 4 Ca at 3.64 Å and 4 Ba at 4.11 Å", "Ba2": "5 Sb (1 at 3.52 and 4 at 3.73 Å), 6 Ba (2 at 4.11 and 4 at 4.52 Å) and 2 Ca at 4.15 Å", "Ca": "4 Sb at 3.48 Å and 8 Ba (4 at 3.64 and 4 at 4.15 Å)", "Sb": "2 Ca at 3.48 Å and 7 Ba (1 at 3.52, 2 at 3.53 and 4 at 3.73 Å)"}, "lowest_mixture_of_other_formulas": [{"formula": "BaCaSb", "space_group": "I4/mmm", "share_of_atoms": 0.5, "formation_energy_eV_per_atom": -1.156, "structure_is_from": "our own calculations"}, {"formula": "Ba5Sb3", "space_group": "P6_3/mcm", "share_of_atoms": 0.444, "formation_energy_eV_per_atom": -1.262, "structure_is_from": "the Materials Project"}, {"formula": "Ba", "share_of_atoms": 0.056}], "energy_above_that_mixture_meV_per_atom": 53}, "structure": {"cell": {"a": 5.074, "b": 5.211, "c": 18.272}, "sites": [["Ba", "2a", 0, 0, 0], ["Ba", "4j", 0.5, 0, 0.1767], ["Ca", "2c", 0.5, 0.5, 0], ["Sb", "4j", 0.5, 0, 0.3693]], "relaxed_in": "r²SCAN+rVV10", "before_relaxation": {"source": "a calculated one from the Alexandria database", "space_group": "Immm", "cell": {"a": 5.129, "b": 5.263, "c": 18.481}, "sites": [["Ba", "2a", 0, 0, 0], ["Ba", "4j", 0.5, 0, 0.1771], ["Ca", "2c", 0.5, 0.5, 0], ["Sb", "4j", 0.5, 0, 0.3695]]}}, "notes_on_the_results": {"notes": ["The relaxed crystal is itself among the listed phases, one from Alexandria.", "No moments survive from a start with parallel spins."], "on_the_method": {"known_error": "On compounds with a large volume per atom in our tests, it missed measured formation enthalpies by 0.06 eV per atom and volumes by 1.7% on average. Its competing phases and elements may have used any of our builds. Put on one zero, their energies agreed within 0.13 meV per atom in nine of ten, but about one magnetic run in fifty ended in another state."}}, "run_times": {"relaxation_and_ground_state": ["The learned potential PET-MAD, first guess at the structure, which DFT may not use (6 atoms): 13 s on 4 vCPUs (AMD EPYC).", "r²SCAN+rVV10 single point, 3 runs (6 atoms): from 13 s (147 k-points, light settings) to 19 s (147 k-points, spin-polarised, light settings) on 4 vCPUs (Intel Xeon), summing to 51 s.", "r²SCAN+rVV10 relaxation, 2 runs (6 atoms, 5 steps): 20 s (392 k-points) and 27 s (200 k-points) on 16 vCPUs (Intel Xeon).", "r²SCAN+rVV10 single point with band energies (6 atoms, 240 k-points, bands at 184 k-points): 6 s on 16 vCPUs (AMD EPYC).", "r²SCAN+rVV10 single point with density of states (6 atoms, 72 k-points, 576-point k-mesh for the density of states): 31 s on 4 vCPUs (Intel Xeon).", "r²SCAN+rVV10+SOC single point with density of states (6 atoms, 72 k-points, 576-point k-mesh for the density of states): 11 s on 16 vCPUs (AMD EPYC).", "Together these used 23 vCPU-minutes."]}}